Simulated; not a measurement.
{"material": "amorphous SiO₂/largely crystalline HfO₂ with an oxide layer of 75% Dy and 25% Gd", "family": "dipole layers between amorphous silica and largely crystalline hafnia", "design": {"dopant": "Gd", "codopant": "Dy", "share": 75}, "added_cations_1e14_per_cm2": {"Dy": 5.44, "Gd": 1.81}, "method": "Learned potentials made this structure. NEP89 quenched the two films, and PET-MAD relaxed them, and then, with every mass set to 25 u, melted the middle of the stack at 5000 K, held it at 3200 K for 4.5 ps, cooled it to 1400 K in 9 ps and then to 100 K, and relaxed it. r²SCAN in VASP at 420 eV (PAW, Γ point, dipole correction) then relaxed it for up to 12 steps, towards 0.12 eV/Å. Atoms tagged 0 stayed where the potentials put them, and those tagged 2 moved as one body. A threshold shift is the vacuum step of a blank, which is the same stack with a layer of HfO₂, less this stack's. The learned potential is poor for open 4f shells, so it melted Y in place of Dy, and only the DFT relaxation tells the two apart. There Dy is trivalent, with its 4f electrons held in the core, so their levels are left out of the gap. The learned potential is poor for open 4f shells, so it melted Y in place of Gd, and only the DFT relaxation tells the two apart. There Gd is trivalent, with its 4f electrons held in the core, so their levels are left out of the gap. Our DFT code has no PAW file of Eu, Gd or Yb with 4f in the core, so VASP calculated these cells. The undoped ones are our DFT code's.", "check_against_measurements": "This method missed its check: for six elements, differences between mean shifts were 0.32 V off, where 0.25 was allowed and predicting no change gives 0.44. That supports a large change's direction, and not its size. The other quantities are unchecked. Measured with Dy alone, in other stacks: about −0.25 V from a 1 nm cap, of which an unknown share reached the interface (Van Elshocht et al., Journal of Vacuum Science and Technology B 27, 209, 2009). Measured with Gd alone, in other stacks: about −0.35 V from a cap of unknown dose, though +0.11 V without the gate's silicon overlayer (Caraveo-Frescas et al., Applied Physics Letters, 2012).", "limits": "There is no silicon channel, gate metal or fixed charge, and the layer was put at the interface by hand. The potentials have no explicit long-range electrostatics. PET-MAD's energies favour large dipoles more than r²SCAN's do, so it probably exaggerates differences between layers. The slab's free faces can set its gap. The melt's height is fixed by an assumed volume for each oxide, which the added thickness mostly repeats.", "note": "This is one small glass. Its step scatters from glass to glass by 0.6 to 1.2 V, depending on the layer, so only the mean of many is a prediction. A state's shares are of its weight inside VASP's PAW spheres, and another division would give other shares.", "caution": "Some of these results are doubtful; see the notes after them.", "zero_of_the_shifts": "The blank only adds HfO₂ to HfO₂, which should shift nothing, yet its vacuum step lies 0.26 ± 0.05 V from that of the stack with no layer, for an unknown cause. So the zero of these shifts is unsure by about that much, and those from the blank were mostly more negative than the measured ones.", "threshold_shift_of_all_cells_V": {"mean": -0.451, "standard_error": 0.075, "cells": 128, "mean_from_the_stack_with_no_layer": -0.186}, "r2SCAN": {"vacuum_step_hafnia_less_silica_eV": -3.035, "slab_gap_eV": 2.734, "highest_filled_state_shares": {"O": 0.95, "Si": 0.01, "Hf": 0.0, "Gd": 0.02, "Dy": 0.03}, "lowest_empty_state_shares": {"O": 0.23, "Si": 0.0, "Hf": 0.77, "Gd": 0.0, "Dy": 0.01}, "threshold_shift_V": 1.36, "largest_force_left_eV_per_angstrom": 0.079, "dopants": {"Dy": {"effective_coordination_number": 5.08, "oxygen_bond_angstrom": 2.264, "share_of_its_oxygens_on_Si": 0.5, "share_of_its_oxygens_on_Hf": 0.58}, "Gd": {"effective_coordination_number": 5.3, "oxygen_bond_angstrom": 2.279, "share_of_its_oxygens_on_Si": 0.67, "share_of_its_oxygens_on_Hf": 0.33}}, "Si_O_Si_bridges": 39, "oxygens_on_one_Si": 18, "O_O_bonds": 0}, "structure_from_the_learned_potentials": {"cell_angstrom": [10.5, 10.5, 30.0], "elements": "O O O Si O O O Si Si Si O O O O Si O O O O O O O O O O Si Si O O O Si Si O Si O O Si O O O Si Si Si O Si O O Si O O O O O O O O Si O Si O O Si Si O Si O Si Si O Si O O O Hf O O Hf O O Hf O O O Hf O O Hf Hf Hf O O Hf Hf O O O Hf Hf O O O O O O O Hf O Hf Hf Hf O O O O O O O Hf O O Hf O O Hf O Hf O O O Hf Hf O Hf O O O O O O O O Hf Hf O Gd O Dy O O O Dy Dy Gd O Dy O Dy O O O O O O Dy", "tags": "10011101101011011000001010011010111000100000101001110010001011000011011122122111111212222111221121222212211112121222111122112111111121211222212111111111111111111111", "positions_angstrom": [[5.963, 3.849, 17.124], [8.244, 7.063, 5.496], [1.873, 1.411, 7.315], [4.024, 6.953, 11.135], [4.96, 5.761, 10.635], [2.557, 6.545, 10.503], [1.326, 9.439, 7.584], [6.281, 4.903, 10.822], [9.876, 2.764, 9.957], [7.905, 9.722, 8.791], [2.652, 1.31, 11.678], [9.821, 8.393, 6.774], [9.626, 7.209, 14.368], [3.995, 6.949, 12.749], [4.308, 3.884, 6.704], [6.337, 1.291, 17.087], [5.832, 3.405, 10.306], [9.495, 9.501, 9.121], [7.973, 9.884, 5.58], [5.726, 4.216, 5.981], [7.394, 2.097, 5.848], [3.8, 10.243, 7.809], [1.822, 3.466, 12.983], [7.485, 3.846, 7.897], [6.743, 4.755, 12.364], [7.238, 3.66, 6.284], [0.405, 1.994, 7.064], [0.834, 2.839, 10.633], [6.774, 7.957, 12.424], [1.698, 5.361, 8.051], [6.136, 9.072, 11.353], [2.68, 9.256, 8.432], [3.286, 3.739, 10.84], [6.8, 10.278, 16.749], [8.807, 2.22, 11.02], [7.784, 0.582, 7.91], [1.443, 4.853, 6.52], [3.001, 4.612, 6.01], [5.185, 6.87, 15.105], [8.394, 4.509, 5.506], [8.338, 4.94, 8.755], [3.43, 1.327, 7.704], [1.965, 6.646, 8.99], [0.536, 7.417, 9.047], [10.373, 5.854, 13.803], [4.382, 4.26, 8.308], [9.496, 4.311, 9.663], [0.031, 8.687, 8.177], [7.431, 8.528, 7.752], [2.382, 9.761, 9.948], [4.807, 8.324, 10.689], [5.661, 10.228, 12.352], [0.649, 3.451, 6.427], [0.347, 5.81, 5.717], [7.067, 9.619, 10.144], [4.195, 2.248, 6.617], [9.213, 5.822, 6.032], [9.158, 5.789, 7.659], [5.947, 2.594, 16.06], [9.852, 1.128, 6.184], [2.849, 9.444, 12.617], [2.149, 2.814, 11.503], [8.248, 0.815, 6.356], [3.086, 7.684, 8.371], [8.273, 8.459, 6.337], [10.147, 2.132, 8.46], [2.091, 10.299, 11.45], [4.338, 3.346, 9.66], [3.798, 1.894, 9.176], [0.848, 3.222, 14.242], [0.562, 10.086, 11.903], [7.342, 5.63, 9.816], [9.127, 0.978, 22.229], [5.203, 9.814, 22.929], [1.597, 2.33, 15.405], [3.929, 2.672, 24.127], [5.402, 6.135, 22.617], [5.944, 9.481, 15.644], [1.958, 6.318, 20.829], [2.618, 4.396, 20.341], [1.304, 4.847, 18.762], [1.17, 2.474, 17.816], [9.084, 8.154, 18.916], [2.823, 7.697, 23.873], [9.24, 2.686, 16.819], [1.035, 4.348, 22.434], [5.296, 2.601, 22.587], [7.757, 0.935, 23.765], [0.365, 6.344, 22.417], [0.869, 7.458, 17.187], [5.797, 2.613, 20.267], [7.902, 2.489, 20.518], [2.583, 4.35, 23.736], [3.384, 9.652, 24.322], [8.856, 3.611, 21.948], [4.931, 9.3, 20.665], [10.464, 2.546, 22.694], [1.405, 1.154, 19.346], [6.002, 8.083, 23.418], [6.851, 5.922, 24.114], [3.789, 4.255, 22.091], [6.317, 4.32, 22.21], [7.597, 7.196, 16.044], [8.717, 9.456, 23.727], [1.128, 8.292, 22.964], [9.98, 3.796, 18.236], [7.614, 0.642, 19.716], [3.704, 7.745, 20.059], [5.668, 4.438, 18.969], [7.978, 7.556, 23.288], [4.459, 5.779, 20.159], [9.125, 2.604, 24.246], [6.46, 9.382, 18.075], [1.452, 2.68, 24.299], [1.553, 6.106, 24.178], [1.107, 0.689, 22.758], [3.077, 4.904, 16.215], [8.146, 6.406, 19.687], [4.11, 7.92, 18.036], [1.189, 6.54, 13.176], [10.214, 9.785, 22.165], [3.856, 7.725, 22.215], [0.034, 10.301, 20.272], [9.061, 10.131, 18.846], [6.14, 10.492, 24.504], [2.98, 3.184, 16.893], [9.414, 7.959, 21.826], [1.92, 8.373, 19.407], [3.12, 0.468, 18.633], [5.835, 7.55, 16.857], [10.415, 1.258, 16.065], [2.747, 8.372, 15.131], [7.889, 4.248, 23.612], [7.126, 6.77, 21.481], [6.42, 0.873, 22.2], [0.566, 4.734, 14.848], [1.752, 2.568, 20.698], [6.65, 2.687, 24.095], [9.281, 5.981, 23.624], [3.806, 0.875, 22.251], [4.008, 5.963, 24.136], [0.643, 6.727, 19.069], [2.682, 1.071, 23.897], [3.742, 3.592, 18.805], [4.635, 8.961, 13.766], [9.429, 5.753, 18.074], [0.949, 8.798, 13.548], [10.008, 2.309, 14.12], [8.454, 10.261, 16.755], [7.722, 4.241, 19.484], [8.122, 3.004, 12.914], [7.26, 6.467, 13.819], [3.005, 6.223, 14.54], [6.864, 2.702, 14.772], [9.488, 8.095, 16.34], [9.913, 5.87, 20.575], [5.296, 0.454, 19.391], [6.454, 6.328, 18.49], [0.31, 0.072, 17.802], [0.151, 9.898, 15.289], [4.366, 2.252, 15.855], [9.141, 5.035, 13.174], [9.698, 2.344, 19.615], [2.335, 9.031, 17.214]]}, "structure_after_r2SCAN": {"cell_angstrom": [10.5, 10.5, 30.0], "elements": "O O O Si O O O Si Si Si O O O O Si O O O O O O O O O O Si Si O O O Si Si O Si O O Si O O O Si Si Si O Si O O Si O O O O O O O O Si O Si O O Si Si O Si O Si Si O Si O O O Hf O O Hf O O Hf O O O Hf O O Hf Hf Hf O O Hf Hf O O O Hf Hf O O O O O O O Hf O Hf Hf Hf O O O O O O O Hf O O Hf O O Hf O Hf O O O Hf Hf O Hf O O O O O O O O Hf Hf O Gd O Dy O O O Dy Dy Gd O Dy O Dy O O O O O O Dy", "tags": "10011101101011011000001010011010111000100000101001110010001011000011011122122111111212222111221121222212211112121222111122112111111121211222212111111111111111111111", "positions_angstrom": [[5.854, 3.514, 17.034], [8.244, 7.063, 5.496], [1.873, 1.411, 7.315], [4.038, 6.886, 11.097], [4.971, 5.712, 10.558], [2.558, 6.522, 10.495], [1.326, 9.439, 7.584], [6.287, 4.852, 10.793], [9.883, 2.75, 9.942], [7.905, 9.722, 8.791], [2.62, 1.251, 11.705], [9.821, 8.393, 6.774], [9.577, 7.002, 14.22], [3.996, 6.795, 12.706], [4.308, 3.884, 6.704], [6.246, 0.967, 17.006], [5.85, 3.355, 10.282], [9.495, 9.501, 9.121], [7.973, 9.884, 5.58], [5.726, 4.216, 5.981], [7.394, 2.097, 5.848], [3.8, 10.243, 7.809], [1.794, 3.384, 12.979], [7.485, 3.846, 7.897], [6.695, 4.661, 12.346], [7.238, 3.66, 6.284], [0.405, 1.994, 7.064], [0.848, 2.824, 10.61], [6.77, 7.884, 12.417], [1.698, 5.361, 8.051], [6.167, 9.042, 11.361], [2.68, 9.256, 8.432], [3.314, 3.692, 10.87], [6.778, 9.984, 16.631], [8.818, 2.153, 10.984], [7.784, 0.582, 7.91], [1.443, 4.853, 6.52], [3.001, 4.612, 6.01], [5.21, 6.513, 15.037], [8.394, 4.509, 5.506], [8.338, 4.94, 8.755], [3.43, 1.327, 7.704], [1.965, 6.646, 8.99], [0.536, 7.417, 9.047], [10.332, 5.629, 13.701], [4.382, 4.26, 8.308], [9.488, 4.295, 9.67], [0.031, 8.687, 8.177], [7.431, 8.528, 7.752], [2.398, 9.746, 9.948], [4.809, 8.289, 10.748], [5.706, 10.183, 12.383], [0.649, 3.451, 6.427], [0.347, 5.81, 5.717], [7.079, 9.591, 10.153], [4.195, 2.248, 6.617], [9.213, 5.822, 6.032], [9.158, 5.789, 7.659], [5.844, 2.264, 15.968], [9.852, 1.128, 6.184], [2.825, 9.349, 12.582], [2.153, 2.763, 11.489], [8.248, 0.815, 6.356], [3.086, 7.684, 8.371], [8.273, 8.459, 6.337], [10.147, 2.132, 8.46], [2.07, 10.248, 11.442], [4.346, 3.336, 9.652], [3.798, 1.894, 9.176], [0.777, 3.042, 14.183], [0.543, 9.969, 11.862], [7.361, 5.621, 9.843], [9.046, 0.646, 22.028], [5.123, 9.482, 22.728], [1.533, 2.122, 15.309], [3.849, 2.34, 23.926], [5.322, 5.803, 22.416], [5.82, 9.18, 15.633], [1.867, 5.984, 20.667], [2.482, 4.047, 20.193], [1.217, 4.512, 18.61], [1.062, 2.136, 17.67], [9.079, 7.794, 18.76], [2.742, 7.365, 23.672], [9.147, 2.384, 16.707], [0.954, 4.016, 22.233], [5.216, 2.27, 22.386], [7.676, 0.603, 23.564], [0.285, 6.012, 22.216], [0.842, 7.146, 17.036], [5.726, 2.284, 20.098], [7.845, 2.178, 20.343], [2.502, 4.019, 23.535], [3.303, 9.32, 24.121], [8.781, 3.285, 21.776], [4.885, 8.993, 20.508], [10.384, 2.214, 22.492], [1.255, 0.809, 19.181], [5.922, 7.751, 23.217], [6.771, 5.59, 23.913], [3.709, 3.923, 21.89], [6.237, 3.988, 22.009], [7.599, 7.057, 15.947], [8.636, 9.124, 23.526], [1.048, 7.96, 22.763], [9.892, 3.488, 18.1], [7.557, 0.355, 19.578], [3.661, 7.439, 19.893], [5.58, 4.112, 18.86], [7.897, 7.224, 23.087], [4.41, 5.499, 20.015], [9.045, 2.273, 24.045], [6.642, 9.093, 18.006], [1.371, 2.348, 24.098], [1.473, 5.774, 23.977], [1.026, 0.357, 22.557], [3.067, 4.612, 16.189], [8.093, 6.071, 19.486], [4.143, 7.764, 17.914], [1.149, 6.299, 13.064], [10.134, 9.453, 21.964], [3.776, 7.393, 22.014], [-0.116, 9.96, 20.085], [8.898, 9.763, 18.655], [6.06, 10.16, 24.303], [2.894, 2.879, 16.802], [9.344, 7.627, 21.641], [1.878, 8.032, 19.242], [3.002, 0.178, 18.488], [5.827, 7.231, 16.743], [10.356, 1.006, 15.94], [2.72, 8.064, 15.031], [7.808, 3.916, 23.411], [7.06, 6.432, 21.297], [6.34, 0.541, 21.999], [0.483, 4.548, 14.817], [1.622, 2.23, 20.537], [6.57, 2.355, 23.894], [9.201, 5.649, 23.423], [3.726, 0.543, 22.05], [3.927, 5.631, 23.935], [0.573, 6.412, 18.889], [2.602, 0.739, 23.696], [3.659, 3.276, 18.718], [4.616, 8.786, 13.684], [9.366, 5.43, 17.909], [0.944, 8.57, 13.4], [9.943, 2.123, 14.038], [8.42, 10.032, 16.522], [7.656, 3.918, 19.312], [8.036, 2.816, 12.849], [7.258, 6.327, 13.739], [2.98, 5.91, 14.442], [6.767, 2.372, 14.688], [9.524, 7.904, 16.168], [9.835, 5.53, 20.395], [5.225, 0.151, 19.224], [6.392, 5.984, 18.325], [0.161, -0.244, 17.664], [0.208, 9.657, 15.167], [4.262, 1.911, 15.782], [9.106, 4.795, 13.091], [9.645, 2.053, 19.497], [2.306, 8.748, 17.07]]}, "notes_on_the_results": {"known_limit": "Where our DFT code holds a lanthanide's 4f shell in the core, it uses pslibrary's PAW files with an added f projector. That projector was set by agreement with VASP, so a repeat in VASP isn't wholly independent. "}, "run_times": ["melt and quench of 2 cells with the learned potential PET-MAD, 64 runs (164 atoms): 3,601 to 6,739 s each on 4 vCPUs (AMD EPYC).", "r²SCAN relaxation in VASP, 128 runs (164 atoms): 1,107 to 6,938 s each on 16 vCPUs (AMD EPYC, Intel Xeon).", "HSE06 single point in VASP, 4 runs (164 atoms): 1,391 to 2,169 s each on 16 vCPUs (AMD EPYC, Intel Xeon)."]}